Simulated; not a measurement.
{"formula": "La3P2", "space_group": "P-3m1", "property": "plasma frequency and Fermi velocity", "method": {"name": "r²SCAN+rVV10", "program": "The DFT code and BoltzTraP2 26.3.1", "known_error": "In our tests on 28 metals, its plasma frequencies missed the measured ones by 13% in the median and were mostly too high, most of all in the magnets Fe and FeSn, at 1.7 and 2.6 times the measured."}, "notes": ["BoltzTraP2 interpolated the bands from 168 irreducible k-points. The sums over the Fermi surface are at 300 K, without spin–orbit coupling. The plasma frequency is Drude's, unscreened. All electrons are taken to have one mean free path λ, which isn't calculated. Correlations that make electrons heavier are left out.", "These are the figures of the magnetic order that is given, and can change much with that order.", "The remaining notes are on the crystal's structure and ground state.", "r²SCAN+rVV10 can give a metal moments that are too large, or that the real one lacks, and can choose the wrong order."], "structure": {"cell": {"a": 4.209, "c": 10.354}, "sites": [["La", "1a", 0, 0, 0], ["La", "2d", "1/3", "2/3", 0.3265], ["P", "2d", "1/3", "2/3", 0.8272]], "relaxed_in": "r²SCAN+rVV10", "starting_structure": "a calculated one from the Open Quantum Materials Database"}, "values": {"plasma_frequency_eV": 1.77, "rms_fermi_velocity_1e5_m_per_s": 2.8, "resistivity_times_mean_free_path_1e-16_ohm_m2": 48.2, "lowest_plasma_frequency_eV": 1.38, "highest_plasma_frequency_eV": 1.93, "resistivity_times_mean_free_path_along_best_axis_1e-16_ohm_m2": 41.6, "resistivity_times_mean_free_path_along_worst_axis_1e-16_ohm_m2": 70.6, "spin_polarisation_of_current_percent": -14}, "ground_state": {"method": "r²SCAN+rVV10", "program": "dft", "energy_above_hull_meV_per_atom": 47, "magnetic_order": "ferromagnetic"}, "notes_on_the_results": {"notes": ["The plasma frequency is 1.93 eV in the ab plane and 1.38 along c, with a root mean square of 1.77.", "The resistivity times λ is 41.6 × 10⁻¹⁶ Ω m² in the ab plane and 70.6 along c, with a harmonic mean of 48.2.", "The mean plasma frequency is 1.16 eV for the majority spin and 1.34 eV for the minority spin, which add in squares. In these sums the two spins have 0.16 and 0.32 states per eV and atom, with root-mean-square velocities of 3.16 and 2.60 × 10⁵ m/s. With one relaxation time, the current's spin polarisation is 14%, in favour of the minority spin."]}, "run_times": {"this_property": ["r²SCAN+rVV10 single point with band energies, 3 runs (5 atoms, 576 k-points, spin-polarised): from 23 s (bands at 168 k-points) to 33 s (bands at 320 k-points) on 16 vCPUs (Intel Xeon), summing to 80 s.", "BoltzTraP2, band interpolation and Boltzmann transport, 2 runs (5 atoms, 6 bands): 2 s (68 irreducible k-points) and 2 s (168 irreducible k-points) on 4 vCPUs (AMD EPYC).", "Together these used 22 vCPU-minutes."]}}